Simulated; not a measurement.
{"formula": "NdAuSn", "space_group": "P6_3mc", "property": "electric field gradients and quadrupole couplings", "method": {"name": "r²SCAN", "program": "our DFT code", "known_error": "These runs use's own PAW data, which differ from the ground state's."}, "notes": ["The gradients are for atoms at rest. Vzz is the tensor's principal value of largest size. A coupling is the size of eQVzz/h, for the isotope's tabulated quadrupole moment Q (Stone, IAEA, INDC(NDS)-0833, 2021).", "Spin–orbit coupling is left out, which can move the gradients at and beside Au and Sn. In our tests it moved some heavy elements' by next to nothing, and Bi's in Bi₂Se₃ by over half.", "In our tests on five metals of lanthanides with 4f in the core, each relaxed in both codes, our DFT code's and VASP's gradients at atoms other than the lanthanide and Pt differed by up to a quarter, and small ones and their asymmetries by more.", "Any hyperfine field from the 4f moments of Nd is left out.", "The remaining notes are on the crystal's structure and ground state.", "Nd is calculated as trivalent, with its 4f electrons held in the core, so their moment and levels are left out. Its PAW file is pslibrary's, regenerated with an added f projector that was set by agreement with VASP.", "The ground state's values with spin–orbit coupling are our DFT code's without it, plus the changes that VASP finds in r²SCAN, since our DFT code can't add it with our PAW files that hold 4f electrons in the core."], "caution": "Some of these results are doubtful; see the notes after them.", "structure": {"cell": {"a": 4.741, "c": 7.71}, "sites": [["Nd", "2a", 0, 0, 0], ["Au", "2b", "1/3", "2/3", 0.1832], ["Sn", "2b", "1/3", "2/3", 0.7753]], "relaxed_in": "r²SCAN", "starting_structure": "a calculated one from the Materials Project"}, "values": {"sites": {"Nd": {"Vzz_1e21_V_per_m2": null}, "Au": {"Vzz_1e21_V_per_m2": 8.42, "asymmetry": 0.0, "Vzz_axis": "along c (towards a neighbouring Sn)", "isotope": "197Au", "quadrupole_coupling_size_MHz": 111, "highest_NQR_line_MHz": 55.7}, "Sn": {"Vzz_1e21_V_per_m2": 8.57, "asymmetry": 0.0}}}, "ground_state": {"method": "r²SCAN", "program": "our DFT code", "energy_above_hull_meV_per_atom": 22, "magnetic_order_without_4f_moments": "none"}, "notes_on_the_results": {"notes": ["In 10²¹ V/m², Vzz comes out as +0.43 (asymmetry 0.00) at Nd. That isn't given as a value, since the 4f electrons are frozen as a round shell, which leaves out their own gradient.", "By Löwdin's projections in our DFT code, Au's d orbitals hold 9.60 electrons, and dxy + dx²−y² − (dxz + dyz)/2 − dz² is −0.06, with z along the axis of Vzz. These counts move charge from anions to cations, so they compare only between sites with like neighbours, and to about 0.03 electron. A positive imbalance makes Vzz more positive, but uneven p orbitals, which aren't counted, often outweigh it.", "The gradient at Au is less sure than the known error says. Those of linear gold(I) were 11 to 38% too small, and those of square-planar gold(III) up to 1.9 mm/s off, most of all where the measured one is near zero.", "At Sn, a coarser mesh of k-points may change the gradient by up to a quarter, or by 0.04 × 10²¹ V/m² where it is small.", "The remaining notes are on the crystal's structure and ground state.", "The crystal lies 22 meV per atom above another structure of this formula, one built by analogy with a form of SmAuSn, in space group F-43m."]}, "run_times": {"this_property": ["Our DFT code, r²SCAN single point with electric field gradients (6 atoms, 3,179 k-points): 76 s on 4 vCPUs (Intel Xeon).", "Our DFT code, r²SCAN single point with electric field gradients on a coarser k-mesh as a check (6 atoms, 1,764 k-points): 29 s on 4 vCPUs (Intel Xeon).", "Our DFT code, r²SCAN single point (6 atoms, 847 k-points): 23 s on 4 vCPUs (AMD EPYC).", "Together these used 8.5 vCPU-minutes."]}}